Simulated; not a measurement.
{"formula": "NiRuSi2", "space_group": "P2_1", "property": "optical response and colour of a metal", "method": {"name": "r²SCAN", "program": "dft", "known_error": "In our tests on 21 metals, its reflectance near 633 nm missed the measured one by 4 percentage points in the median, but by 19 to 28 in copper, TiN and AuAl₂, and in an earlier test by 38 in VN."}, "notes": ["The spectrum is that of independent particles, without local fields or spin–orbit coupling. The free electrons' damping isn't calculated, but taken as 0.1 eV. The transitions between bands are smeared by 0.1 eV, and their lifetimes, which would smooth peaks and dips, are left out.", "A reflectance is a flat surface's at normal incidence, and the colour is that of its mirror reflection in daylight. They and ε are means over polarisations. The film is free-standing and has that mean ε, and the sunlight is AM1.5G. The sphere is far smaller than the wavelength, and a value for a range is a mean over photon energy. The dip is the lowest clear local minimum from 390 to 750 nm, and its place is only rough."], "caution": "Some of these results are doubtful; see the notes after them.", "values": {"unscreened_plasma_energy_of_free_electrons_eV": null, "polarisation_of_plasmon_and_onset": "none, as they are those of the mean ε", "lowest_plasmon_eV": null, "interband_onset_eV": null, "reflectance_percent": {"450 nm": 45, "550 nm": 47, "633 nm": 44, "650 nm": 44}, "permittivity_at_633_nm": {"ε1": 18, "ε2": 14}, "dip_in_reflectance": {"wavelength_nm": 720, "reflectance_percent": 42}, "interband_ε2": {"0.5 eV": 18, "0.75 eV": 20, "1 eV": 23, "1.25 eV": 19, "1.5 eV": 14, "2 eV": 14, "3 eV": 16, "5 eV": 13}, "colour_CIELAB": {"L*": 74, "a*": -3, "b*": 1, "C*": 3}, "sunlight_absorbed_by_an_opaque_piece_percent": 53, "daylight_through_a_10_nm_film_percent": 23, "width_of_hyperbolic_range_eV": 0.0, "absorption_of_a_small_sphere_in_water_um2_per_um3": {"400 to 700 nm": 8.6, "700 to 1350 nm": 3.9}, "mean_interband_ε2_from_800_to_2500_nm": 19}, "structure": {"cell": {"a": 4.566, "b": 4.611, "c": 4.56, "beta": 89.93}, "sites": [["Ni", "2a", 0.1435, 0, 0.101], ["Ru", "2a", 0.3486, 0.7093, 0.6218], ["Si", "2a", 0.152, 0.1965, 0.5929], ["Si", "2a", 0.3296, 0.51, 0.0995]], "relaxed_in": "r²SCAN", "starting_structure": "a guess, made by putting other elements into another crystal's structure, and relaxing or resizing it with learned potentials"}, "ground_state": {"method": "r²SCAN", "program": "dft", "energy_above_hull_meV_per_atom": 0, "magnetic_order": "none"}, "notes_on_the_results": {"notes": ["In this method it is a semimetal, whose few free carriers depend on how the Fermi level is smeared. Their plasma energy comes out about 1.1 eV (1.6 at 36° from a, 0.7 at 36° from c and 0.7 along b), which is too rough to count as a value, and the plasmon gets none either.", "Up to 8 eV, the mean ε₂ of the transitions between bands has local peaks of 24 at 0.9 eV and 20 at 2.4 eV. It is already over 1 at 0.3 eV, the lowest energy that is looked at, so no onset is given.", "At 633 nm, by axis, ε is 12 + 11i at 37° from c, 19 + 13i along b and 23 + 18i at 37° from a. Depending on the polarisation, the reflectance runs from 39 to 49%, a contrast of 10 points.", "Between 0.5 and 5 eV, a small sphere of it in water absorbs with its most prominent peak at 1.60 eV, where its cross-section for each volume is 5.6 μm² per μm³ and ε is 3.2 + 14i for the polarisation that absorbs most. By 5 eV that cross-section has risen further, to 29. The sphere's plasmon needs ε₁ near −3.5 and a small ε₂.", "From 6.78 eV to 7.03 eV, ε₁ is negative for one polarisation and positive for another. But to count as hyperbolic it has to be larger in size than ε₂ in both, and no such range is 0.05 eV wide. Within that stretch it comes nearest at 6.92 eV, where ε is −0.64 + 13i along b and 0.69 + 13i at 21° from c.", "The remaining notes are on the crystal's structure and ground state.", "The ground state's bands, in r²SCAN, touch or overlap only slightly, and that functional can close a real gap."]}, "run_times": {"this_property": ["r²SCAN single point with independent-particle optics (8 atoms, 588 k-points, 52 empty bands, k·p interpolation between the k-points): 48 min on 4 vCPUs (AMD EPYC)."]}}